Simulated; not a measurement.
{"formula": "WMo3Se8", "space_group": "P-6m2", "property": "Seebeck coefficient against doping and temperature", "of": {"carriers": "holes"}, "method": {"name": "Boltzmann equation at a constant relaxation time, on r²SCAN's bands with spin–orbit coupling and without rVV10", "program": "The DFT code and BoltzTraP2 26.3.1", "known_error": "In our tests on 18 doped crystals with gaps under 1 eV in r²SCAN, it missed 76 measured coefficients by 24 μV/K in the median, and nine in ten by under 100. Our checks add no k-points between the lines that a note describes, so a value can occasionally be off by several times what they show, above all where many bands cross near an edge, as in a supercell."}, "notes": ["Each mass is that of one parabolic band with as many holes and the same conductivity or Seebeck coefficient. Those are of the holes alone, and count the undoped crystal's own among them.", "While one sign of carrier conducts, the coefficient depends on how the relaxation time changes with energy, and not on its length. The second set of values has scattering in proportion to the density of states, which in doped crystals missed measurements by more, nearly always falling short, and sometimes had the wrong sign.", "Doping only moves the Fermi level in the static crystal's bands, which is crude at 10²¹ per cm³. Phonon drag and polarons are left out, and whether the crystal can be so doped or so heated isn't calculated."], "caution": "Some of these results are doubtful; see the notes after them.", "structure": {"cell": {"a": 3.304, "c": 26.212}, "sites": [["W", "1a", 0, 0, 0], ["Mo", "1b", 0, 0, 0.5], ["Mo", "2h", "1/3", "2/3", 0.2502], ["Se", "2g", 0, 0, 0.187], ["Se", "2g", 0, 0, 0.3135], ["Se", "2h", "1/3", "2/3", 0.0635], ["Se", "2h", "1/3", "2/3", 0.4368]], "relaxed_in": "r²SCAN+rVV10", "starting_structure": "a calculated one from the Alexandria database"}, "values": {"net_doping_per_cm3": [1e+18, 1e+19, 1e+20, 1e+21], "seebeck_coefficient_microvolt_per_K": {"300 K": [507, 310, 127, 39], "600 K": [588, 391, 199, 74], "900 K": [377, 441, 253, 108]}, "seebeck_coefficient_with_scattering_by_density_of_states_microvolt_per_K": {"300 K": [474, 279, 102, 2], "600 K": [547, 350, 157, 16], "900 K": [499, 389, 196, 34]}, "seebeck_coefficient_by_axis_microvolt_per_K": {"a": {"300 K": [509, 312, 125, 34], "600 K": [586, 389, 196, 70], "900 K": [399, 438, 249, 106]}, "c": {"300 K": [440, 253, 228, null], "600 K": [655, 463, 281, null], "900 K": [null, null, null, null]}}, "conductivity_over_relaxation_time_1e18_per_ohm_m_s": {"300 K": [0.026, 0.26, 2.7, 25], "600 K": [0.027, 0.27, 2.7, 25], "900 K": [0.04, 0.27, 2.7, 24]}, "conductivity_over_relaxation_time_by_axis_1e18_per_ohm_m_s": {"a": {"300 K": [0.038, 0.38, 4.0, 35], "600 K": [0.039, 0.39, 4.0, 34], "900 K": [0.056, 0.38, 3.8, 33]}, "c": {"300 K": [0.0023, 0.02, 0.14, null], "600 K": [0.0026, 0.026, 0.3, null], "900 K": [null, null, null, null]}}, "undoped_seebeck_coefficient_microvolt_per_K": {"600 K": -140, "900 K": -62}, "undoped_seebeck_coefficient_with_scattering_by_density_of_states_microvolt_per_K": {"600 K": 400, "900 K": 339}, "undoped_seebeck_coefficient_by_axis_microvolt_per_K": {"a": {"600 K": -57, "900 K": -16}, "c": {"600 K": -768, "900 K": null}}, "undoped_conductivity_over_relaxation_time_1e18_per_ohm_m_s": {"600 K": 0.00073, "900 K": 0.03}, "undoped_conductivity_over_relaxation_time_by_axis_1e18_per_ohm_m_s": {"a": {"600 K": 0.00097, "900 K": 0.04}, "c": {"600 K": 0.00025, "900 K": null}}, "undoped_carriers_of_each_sign_per_cm3": {"600 K": 1.2e+16, "900 K": 5.5e+17}, "fermi_level_below_the_valence_band_top_eV": {"300 K": [-0.09, -0.02, 0.06, 0.34], "600 K": [-0.23, -0.1, 0.04, 0.32], "900 K": [-0.37, -0.21, -0.01, 0.3]}, "conductivity_mass_in_electron_masses": {"300 K": [1.1, 1.1, 1.0, 1.1], "600 K": [1.0, 1.0, 1.0, 1.1], "900 K": [1.1, 1.1, 1.1, 1.2]}, "seebeck_mass_in_electron_masses": {"300 K": [1.1, 1.1, 1.0, 1.3], "600 K": [1.0, 1.0, 1.0, 1.3], "900 K": [1.1, 1.1, 1.1, 1.3]}, "highest_power_factor_over_relaxation_time_1e10_W_per_m_K2_s": {"300 K": 4.5, "600 K": 14, "900 K": 28}, "doping_at_that_power_factor_per_cm3": {"300 K": 8e+19, "600 K": 1e+21, "900 K": 1e+21}, "seebeck_coefficient_at_that_power_factor_microvolt_per_K": {"300 K": 141, "600 K": 74, "900 K": 108}, "with_a_coefficient_of_at_least_100_microvolt_per_K": {"highest_power_factor_over_relaxation_time_1e10_W_per_m_K2_s": {"600 K": 12}, "doping_at_that_power_factor_per_cm3": {"600 K": 2e+20}, "seebeck_coefficient_at_that_power_factor_microvolt_per_K": {"600 K": 135}}, "gap_of_these_bands_eV": 0.96}, "ground_state": {"method": "r²SCAN+rVV10", "program": "dft", "energy_above_hull_meV_per_atom": 0, "magnetic_order": "none"}, "notes_on_the_results": {"notes": ["The undoped crystal's own electrons and holes change the coefficient by 10 μV/K or more up to 10¹⁸ per cm³ at 900 K, and the second set's often at heavier doping and lower temperature too. Those values hang on the gap, and on giving electrons and holes the same relaxation time. r²SCAN usually makes a gap too narrow.", "The bands have a gap of 0.96 eV, against a gap of 1.00 eV without spin–orbit coupling.", "The sums count the calculated bands' states within 1.2 eV of the band edges, with BoltzTraP2's limit on the Fermi function's argument (fd._FD_XMAX) set to 60. For the second set, our script finds the mean squared velocity at each energy in bins of 0.005 meV, on up to eight randomly shifted k-meshes.", "BoltzTraP2 interpolated the bands from 207 k-points that symmetry leaves distinct, and misses further points near the edges by about 1 meV. The crystal's lattice planes lie up to 26.2 Å apart, so each k-point near a band edge was put on a line of 16 across the zone, at right angles to those planes. As a check, the sums were repeated with lines of half as many, and with a Fourier series that is smoother from one line to the next, each time with other random shifts. That changes the given tables of Seebeck coefficients and conductivities by 5% or less, with a coefficient's size taken as at least 86 μV/K and at most 500. Any that it changes by over 5%, or doesn't give, is null, as is an axis's coefficient wherever its conductivity is. So is any mass or power factor that rests on one, or itself changes by over 10%, or whose best doping isn't settled.", "The undoped values hang on the gap, and the coefficient above all on the assumption that electrons and holes have the same relaxation time. At 600 and 900 K the two sets disagree even in its sign, so the bands alone don't settle it. At 600 K they hold only for a perfect crystal, since a real one's defects can outnumber so few carriers. At 300 K so few carriers cross the gap that they aren't given.", "The values without an axis are for grains of all orientations side by side. It can conduct under 5% as well along c as it does at best, so the coefficient there is of little use, and a few carriers of the other sign can set it.", "The highest power factor is sought among the dopings of 10¹⁷ to 10²¹ per cm³ that give the coefficient the carriers' own sign, and leave the Fermi level within 0.5 eV of the gap. At 600 and 900 K it is still rising at one of those limits. At 600 K its coefficient is under 100 μV/K in size, so the carriers' own conduction of heat would leave a poor thermoelectric.", "The remaining notes are on the crystal's structure and ground state.", "The crystal's relaxation began in space group P3m1 with 12 atoms in the primitive cell, and ended within 0.03 Å of the higher symmetry of space group P-6m2.", "At its size, the gap in r²SCAN+rVV10 is typically 20 to 40% too narrow, by our tests, and can be under half the real one."]}, "run_times": {"this_property": ["r²SCAN single point, 2 runs (12 atoms): 11 s (49 k-points) and 19 s (242 k-points) on 4 vCPUs (AMD EPYC).", "r²SCAN single point with band energies, 2 runs (12 atoms, 49 k-points): 16 s (bands at 18 k-points) and 25 s (bands at 47 k-points) on 4 vCPUs (AMD EPYC).", "r²SCAN+SOC single point with band energies, 3 runs (12 atoms, 49 k-points): from 34 s (bands at 32 k-points) to 96 s (bands at 157 k-points) on 16 vCPUs, summing to 3.0 min.", "BoltzTraP2, band interpolation and Boltzmann transport, 3 runs (12 atoms, 26 bands): from 73 s (115 irreducible k-points) to 3.4 min (207 irreducible k-points) on 4 vCPUs (AMD EPYC), summing to 7.2 min.", "Together these used 82 vCPU-minutes."]}}